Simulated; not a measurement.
{"formula": "Zr2SnC", "space_group": "P6_3/mmc", "property": "the elastic constants, and the bulk, shear and Young's moduli", "method": {"name": "small strains, starting from the crystal as relaxed in LAK", "program": "VASP 6.6.1", "run_in": "LAK", "as_run": ["VASP strained the relaxed crystal, in LAK."], "in_general": "The cell is strained slightly along each independent direction, its atoms are relaxed, and the elastic constants are read from the stresses, in the ground state's own method and magnetic order. The moduli are Hill's means for a dense polycrystal at 0 K. They say how a perfect crystal gives at first, and nothing of when it yields or breaks. Our DFT code, VASP or ABINIT gives the forces and stresses, and our own scripts fit the constants to them. Outside our DFT code they also relax the atoms, and they correct VASP's stress for its cutoff."}, "notes": ["VASP strained the relaxed crystal, in LAK."], "structure": {"cell": {"a": 3.416, "c": 14.773}, "sites": [["Zr", "4f", "1/3", "2/3", 0.5847], ["Sn", "2c", "1/3", "2/3", 0.25], ["C", "2a", 0, 0, 0]], "relaxed_in": "LAK", "starting_structure": "a calculated one from the Materials Project"}, "values": {"bulk_modulus_in_GPa": 129, "shear_modulus_in_GPa": 86, "Young's_modulus_in_GPa": 211}, "notes_on_the_results": {"notes": ["Elastic constants in GPa (atoms relaxed under strains of about 2%, x along a and y in the plane of a and b): C₁₁ = 233, C₁₂ = 70.4, C₁₃ = 78.7, C₃₃ = 244, C₄₄ = 93.9.", "A polycrystal, by Hill's mean: bulk modulus 129 GPa, shear modulus 85.8 GPa, Young's modulus 211 GPa, Poisson's ratio 0.23."]}, "run_times": {"this_calculation": ["The learned potential PET-OMat, finite-difference Hessian to precondition DFT's relaxation, 4 runs (8 atoms): 6 to 7 s each on 4 vCPUs (AMD EPYC), summing to 27 s.", "VASP, LAK relaxation in a fixed cell for the elastic constants, 2 runs (8 atoms, 2,000 k-points, 3 steps): 9.0 to 9.4 min each on 16 vCPUs (AMD EPYC).", "VASP, LAK relaxation in a fixed cell for the elastic constants, 2 runs (8 atoms, 2,000 k-points): 59 min (5 steps) and 76 min (9 steps) on 32 vCPUs (AMD EPYC).", "Together these used 77 vCPU-hours."]}}